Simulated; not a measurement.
{"subject": "Diffusion of Ga along the coincidence interface of Mo(001) with TiN(001)", "series": ["Solutes and the host's own atoms diffusing along the coincidence interface of Mo(001) with TiN(001), in which the moving element changes", "Diffusion of Ga along interfaces of Mo (bcc), in which the liner or cap changes"], "method": "Plane-wave PAW r²SCAN, at a cutoff of 510 eV, with no spin–orbit coupling, zero-point energy, tunnelling or entropy. The periodic cell has 146 sites and one defect, 8.9 Å from its images. Its size is fixed, as are the atoms at its second interface, 15.0 Å away through the Mo and 8.6 Å on the other side. The perfect crystal's cell has 128 sites, and meshes that are about as dense. A learned potential proposed the defect's forms and the hops between them, some of several atoms at once, from 4.5 Å into the Mo, where heights are negative, to 1.0 Å beyond the interface. The guest wasn't tried on the sites of the TiN or inside that, where it may lie lower. An optimiser of ours then relaxed on r²SCAN's forces the forms that might be lowest, and the forms and saddles of the lowest routes, aiming at 0.03 eV/Å, on 5 k-points and with a Gaussian smearing of 0.25 eV. Those runs had no spin. It passed by those of the host's hops that the potential, corrected by the case's DFT results, put about 0.3 eV or more under their route's top. Hops in which atoms pass from site to site in a ring round the cell were left out. Each relaxed hop was traced from end to end, in steps that move no atom by more than about 1 Å, so a short one may have no points but its ends and its top. No frequencies were calculated. Each energy is a single point on 33 k-points, with a search for lower electronic states, extrapolated from a smearing of 0.15 eV. There the program solves a few k-points and interpolates to the rest, and the search's trials take a coarser mesh. The other methods are such single points on r²SCAN's deciding structures, on 33 k-points, scaled to their own volume of Mo: PBEsol (480 eV, lengths × 0.9932) and RPBE (480 eV, lengths × 1.008). Lengths, charges and moments are r²SCAN's. A route is a chain of hops that carries Ga on without end, at least partly along the named direction, and its migration barrier is its highest point over that defect's lowest form. A guest and its vacancy or extra atom travel together, within about half the cell's width, so routes on which they part are left out. Each activation energy counts from the lowest state in its own cell, so where the interface binds the mover it can have a higher one than the crystal and still carry more. An activation energy adds the cost of forming that defect from the lowest state of Ga in the same cell, with the host's atoms taken from or given to the perfect crystal.", "known_errors": "In random cases without a gap, a second search, twice as hard and on another potential, changed the easiest direction's value by 0.03 eV on average (2% of the mean value), and by over 0.1 eV in 4 of 32, and the other direction's by 0.02 eV on average (1% of the mean value), and by over 0.1 eV in 3 of 32. In tests, mostly of metals' grain boundaries, a new search in a cell of about twice the area changed the easiest direction's value by 0.15 eV on average (8% of the mean value), and by over 0.1 eV in 7 of 12, and the other direction's by 0.13 eV on average (6% of the mean value), and by over 0.1 eV in 3 of 11. One ordered boundary or interface at 0 K isn't a real one, which is more disordered and has many routes.", "lab_check": "This sort missed its lab check, of activation energies along wires' interfaces. Differences between liners or caps were off by 0.39 eV, or 128% of their measured size. Real liners and caps are often amorphous, and ours are crystals.", "clean_interface": {"method": "r²SCAN", "surface_cells_of_wire_and_partner": [8, 9], "angle_between_their_shortest_lattice_vectors_deg": 45.0, "wire_strain_percent": 0, "partner_principal_strains_percent": [-0.7, -0.7], "wire_thickness_A": 15.0, "partner_thickness_A": 8.7, "wire_atoms_in_a_full_layer": 8, "wire_atoms_added_at_the_interface": 2, "wires_outer_layers": [{"atoms": 10, "spacing_from_the_partners_first_layer_A": 2.23}], "pairs_across_the_interface": {"Mo-N": {"shortest_A": 2.03, "within_2.7_A": {"pairs_per_nm2": 11.3, "mean_A": 2.19}}, "Mo-Ti": {"shortest_A": 2.56, "within_3.77_A": {"pairs_per_nm2": 46.6, "mean_A": 3.04}}}, "work_of_separation_J_m2": 2.38, "parted_face": "The faces keep the interface's own arrangement or number of atoms, so they aren't both perfect.", "work_of_adhesion_against_a_perfect_face_J_m2": 2.26, "work_of_parting_one_layer_within_the_wire_J_m2": 4.89, "found_by": "learned potentials' searches over translations and the number of the wire's atoms, with the lowest forms relaxed in r²SCAN. The orientation and termination were chosen, and the interface was kept sharp."}, "doubts": ["Some of these results are doubtful; see the notes after them."], "in_the_perfect_crystal": [{"defect": "Ga on a site", "searched": {"PET-MAD": {"starts": 5, "forms": 1}, "r²SCAN": {"forms": 1}}, "forms": [{"form": "A", "Ga": {"neighbours_A": {"Mo": [2.76, 2.76, 2.76, 2.76, 2.76, 2.76, 2.76, 2.76, 3.11, 3.11, 3.11, 3.11, 3.11, 3.11]}, "next_atom_beyond_those_A": 4.46, "Voronoi_volume_A3": 15.9, "from_the_nearest_Mo_site_A": 0.0, "Bader_charge_e": -0.21}, "over_the_lowest_form_eV": {"r²SCAN": 0.0}}], "lowest_form_over_the_lowest_state_of_Ga_here_eV": {"r²SCAN": 0.0, "PBEsol": 0.0, "RPBE": 0.0}}, {"defect": "Ga in place of Mo, with one Mo vacancy", "searched": {"PET-MAD": {"starts": 25, "forms": 5, "paths": 8}, "r²SCAN": {"forms": 2, "paths": 2}}, "forms": [{"form": "A", "Ga": {"neighbours_A": {"Mo": [2.71, 2.71, 2.72, 2.8, 2.8, 2.8, 2.92, 3.0, 3.0, 3.0, 3.22, 3.22, 3.22]}, "next_atom_beyond_those_A": 4.29, "Voronoi_volume_A3": 17.7, "from_the_nearest_Mo_site_A": 0.19, "Bader_charge_e": -0.21}, "emptiest_Mo_site_before_it_was_emptied": {"neighbours_A": {"Mo": [2.73, 2.73, 2.73, 2.73, 2.73, 2.73, 2.73, 2.73, 3.15, 3.15, 3.15, 3.15, 3.15, 3.15]}, "next_atom_beyond_those_A": 4.46, "Voronoi_volume_A3": 15.6}, "nearest_atom_to_that_site_now_A": 2.54, "Ga_to_that_A": 2.54, "over_the_lowest_form_eV": {"r²SCAN": 0.0}}, {"form": "B", "Ga": {"neighbours_A": {"Mo": [2.75, 2.75, 2.75, 2.75, 2.77, 2.77, 2.77, 2.77, 3.1, 3.1, 3.1, 3.1, 3.14]}, "next_atom_beyond_those_A": 4.42, "Voronoi_volume_A3": 16.2, "from_the_nearest_Mo_site_A": 0.02, "Bader_charge_e": -0.3}, "emptiest_Mo_site_before_it_was_emptied": {"neighbours_A": {"Mo": [2.73, 2.73, 2.73, 2.73, 2.73, 2.73, 2.73, 2.73, 3.15, 3.15, 3.15, 3.15, 3.15, 3.15]}, "next_atom_beyond_those_A": 4.46, "Voronoi_volume_A3": 15.6}, "nearest_atom_to_that_site_now_A": 2.71, "Ga_to_that_A": 3.13, "over_the_lowest_form_eV": {"r²SCAN": 0.36}}], "lowest_form_over_the_lowest_state_of_Ga_here_eV": {"r²SCAN": 2.8, "PBEsol": 2.75, "RPBE": 2.52}, "main_hops": [{"hop": 1, "between_forms": ["A", "A"], "atoms_that_move_A": [["Ga", 2.35]], "Ga_at_the_top": {"neighbours_A": {"Mo": [2.65, 2.65, 2.65, 2.65, 2.65, 2.65]}, "next_atom_beyond_those_A": 3.4, "Voronoi_volume_A3": 19.3, "Bader_charge_e": -0.13}, "top_over_its_two_ends_eV": {"r²SCAN": [0.46, 0.46]}, "top_over_the_lowest_form_eV": {"r²SCAN": 0.46}}, {"hop": 2, "between_forms": ["A", "B"], "atoms_that_move_A": [["Mo", 2.69]], "Mo_at_the_top": {"neighbours_A": {"Mo": [2.64, 2.65, 2.66, 2.69, 2.69], "Ga": [2.68]}, "next_atom_beyond_those_A": 3.28, "Voronoi_volume_A3": 19.2, "Bader_charge_e": 0.14}, "top_over_its_two_ends_eV": {"r²SCAN": [1.51, 1.15]}, "top_over_the_lowest_form_eV": {"r²SCAN": 1.51}}], "lowest_route_in_any_direction": {"hops_in_a_repeat": 5, "repeat_A": 2.74, "highest_hop": 2, "migration_barrier_eV": {"r²SCAN": 1.51, "PBEsol": 1.4, "RPBE": 1.36}}}, {"defect": "Ga as an interstitial, or on a site beside an interstitial Mo atom", "not_calculated": "The learned potential put this defect's forms, and any routes that it found, over 1 eV above another's."}], "at_the_interface": [{"defect": "Ga on a site", "searched": {"PET-MAD": {"starts": 29, "forms": 13}, "r²SCAN": {"forms": 1}}, "forms": [{"form": "A", "Ga": {"height_A": -1.74, "neighbours_A": {"Mo": [2.64, 2.65, 2.65, 2.65, 2.78, 2.78, 2.78, 2.79, 2.79], "Ti": [2.66]}, "next_atom_beyond_those_A": 3.46, "Voronoi_volume_A3": 15.4, "from_the_nearest_Mo_site_A": 0.09, "Bader_charge_e": -0.65}, "over_the_lowest_form_eV": {"r²SCAN": 0.0}}], "lowest_form_over_the_lowest_state_of_Ga_here_eV": {"r²SCAN": 0.0, "PBEsol": 0.0, "RPBE": 0.0}}, {"defect": "Ga in place of Mo, with one Mo vacancy", "searched": {"PET-MAD": {"starts": 197, "forms": 177, "paths": 317}, "r²SCAN": {"forms": 14, "paths": 8, "further_tops_looked_at": 18}}, "forms": [{"form": "A", "Ga": {"height_A": -1.67, "neighbours_A": {"Mo": [2.61, 2.62, 2.62, 2.64, 2.82, 2.83, 2.83, 2.87, 2.87], "Ti": [2.7], "N": [3.37, 3.38, 3.39, 3.4]}, "next_atom_beyond_those_A": 4.01, "Voronoi_volume_A3": 16.0, "from_the_nearest_Mo_site_A": 0.16, "Bader_charge_e": -0.54}, "emptiest_Mo_site_before_it_was_emptied": {"height_A": -0.82, "neighbours_A": {"N": [2.04]}, "next_atom_beyond_those_A": 2.52, "Voronoi_volume_A3": 15.1}, "nearest_atom_to_that_site_now_A": 1.62, "Ga_to_that_A": 4.72, "host_atoms_well_off_their_sites": 1, "over_the_lowest_form_eV": {"r²SCAN": 0.0}}, {"form": "B", "Ga": {"height_A": -1.67, "neighbours_A": {"Mo": [2.62, 2.62, 2.62, 2.64, 2.82, 2.84, 2.84, 2.87, 2.87], "Ti": [2.69], "N": [3.37, 3.38, 3.38, 3.39]}, "next_atom_beyond_those_A": 4.01, "Voronoi_volume_A3": 16.0, "from_the_nearest_Mo_site_A": 0.16, "Bader_charge_e": -0.54}, "emptiest_Mo_site_before_it_was_emptied": {"height_A": -0.82, "neighbours_A": {"N": [2.03]}, "next_atom_beyond_those_A": 2.51, "Voronoi_volume_A3": 15.1}, "nearest_atom_to_that_site_now_A": 1.57, "Ga_to_that_A": 4.72, "host_atoms_well_off_their_sites": 1, "over_the_lowest_form_eV": {"r²SCAN": 0.06}}, {"form": "C", "Ga": {"height_A": -1.57, "neighbours_A": {"Mo": [2.59, 2.61, 2.63, 2.69, 2.74, 2.85, 2.94, 3.05, 3.13], "Ti": [2.76], "N": [3.05]}, "next_atom_beyond_those_A": 3.38, "Voronoi_volume_A3": 16.5, "from_the_nearest_Mo_site_A": 0.71, "Bader_charge_e": -0.4}, "emptiest_Mo_site_before_it_was_emptied": {"height_A": -0.82, "neighbours_A": {"N": [2.04]}, "next_atom_beyond_those_A": 2.52, "Voronoi_volume_A3": 15.1}, "nearest_atom_to_that_site_now_A": 1.85, "Ga_to_that_A": 4.23, "host_atoms_well_off_their_sites": 1, "over_the_lowest_form_eV": {"r²SCAN": 0.89}}, {"form": "D", "Ga": {"height_A": -0.82, "neighbours_A": {"N": [2.1], "Mo": [2.49, 2.59, 2.65, 2.65], "Ti": [2.76, 2.76]}, "next_atom_beyond_those_A": 3.0, "Voronoi_volume_A3": 15.3, "from_the_nearest_Mo_site_A": 0.04, "Bader_charge_e": -0.19}, "emptiest_Mo_site_before_it_was_emptied": {"height_A": -1.83, "neighbours_A": {"Ti": [2.56], "Mo": [2.6, 2.61, 2.61, 2.61, 2.74, 2.86, 2.86, 2.86, 2.86]}, "next_atom_beyond_those_A": 3.54, "Voronoi_volume_A3": 15.3}, "nearest_atom_to_that_site_now_A": 2.49, "Ga_to_that_A": 4.74, "over_the_lowest_form_eV": {"r²SCAN": 1.39}}], "lowest_form_over_the_lowest_state_of_Ga_here_eV": {"r²SCAN": 0.7, "PBEsol": 0.81, "RPBE": 0.59}, "main_hops": [{"hop": 1, "between_forms": ["D", "C"], "atoms_that_move_A": [["Mo", 2.46], ["Ga", 2.41], ["Mo", 1.87]], "Ga_at_the_top": {"height_A": -1.04, "neighbours_A": {"Mo": [2.4, 2.52, 2.68, 2.72], "N": [2.45], "Ti": [2.53]}, "next_atom_beyond_those_A": 3.03, "Voronoi_volume_A3": 15.8, "Bader_charge_e": -0.31}, "top_over_its_two_ends_eV": {"r²SCAN": [1.25, 1.74]}, "top_over_the_lowest_form_eV": {"r²SCAN": 2.64}}], "lowest_route_along_[010]": {"hops_in_a_repeat": 12, "repeat_A": {"[010]": 6.3, "[-100]": 6.3}, "highest_hop": 1, "migration_barrier_eV": {"r²SCAN": 2.64, "PBEsol": 2.55, "RPBE": 2.44}}, "lowest_route_along_[-100]": {"hops_in_a_repeat": 12, "repeat_A": {"[010]": 6.3, "[-100]": 6.3}, "highest_hop": 1, "migration_barrier_eV": {"r²SCAN": 2.64, "PBEsol": 2.55, "RPBE": 2.44}}}, {"defect": "Ga as an interstitial, or on a site beside an interstitial Mo atom", "searched": {"PET-MAD": {"starts": 259, "forms": 123, "paths": 1429}, "r²SCAN": {"forms": 26, "paths": 25, "further_tops_looked_at": 31}}, "forms": [{"form": "A", "Ga": {"height_A": -1.82, "neighbours_A": {"Mo": [2.52, 2.52, 2.53, 2.6, 2.61, 2.69, 2.69, 2.75, 2.79], "Ti": [2.9]}, "next_atom_beyond_those_A": 3.52, "Voronoi_volume_A3": 14.1, "from_the_nearest_Mo_site_A": 0.17, "Bader_charge_e": -0.58}, "Mo_atom_farthest_off_a_site": {"height_A": -2.35, "neighbours_A": {"Mo": [2.46, 2.5, 2.54, 2.58, 2.69, 2.79, 2.79, 2.91]}, "next_atom_beyond_those_A": 3.18, "Voronoi_volume_A3": 15.7, "from_the_nearest_Mo_site_A": 1.56}, "Ga_to_that_A": 4.22, "host_atoms_well_off_their_sites": 2, "over_the_lowest_form_eV": {"r²SCAN": 0.0}}, {"form": "B", "Ga": {"height_A": -1.82, "neighbours_A": {"Mo": [2.52, 2.53, 2.54, 2.6, 2.61, 2.68, 2.69, 2.75, 2.79], "Ti": [2.89]}, "next_atom_beyond_those_A": 3.5, "Voronoi_volume_A3": 14.1, "from_the_nearest_Mo_site_A": 0.17, "Bader_charge_e": -0.58}, "Mo_atom_farthest_off_a_site": {"height_A": -2.34, "neighbours_A": {"Mo": [2.46, 2.5, 2.54, 2.58, 2.69, 2.78, 2.8, 2.91]}, "next_atom_beyond_those_A": 3.16, "Voronoi_volume_A3": 15.6, "from_the_nearest_Mo_site_A": 1.58}, "Ga_to_that_A": 4.22, "host_atoms_well_off_their_sites": 2, "over_the_lowest_form_eV": {"r²SCAN": 0.03}}, {"form": "C", "Ga": {"height_A": -1.84, "neighbours_A": {"Mo": [2.45, 2.54, 2.55, 2.69, 2.71, 2.72, 2.73, 2.74, 2.76], "Ti": [2.88]}, "next_atom_beyond_those_A": 3.44, "Voronoi_volume_A3": 14.5, "from_the_nearest_Mo_site_A": 0.2, "Bader_charge_e": -0.56}, "Mo_atom_farthest_off_a_site": {"height_A": -1.98, "neighbours_A": {"Mo": [2.32, 2.42, 2.43, 2.61, 2.61, 2.75, 2.79, 2.9, 2.91], "Ti": [3.07]}, "next_atom_beyond_those_A": 3.68, "Voronoi_volume_A3": 13.9, "from_the_nearest_Mo_site_A": 1.35}, "Ga_to_that_A": 4.09, "host_atoms_well_off_their_sites": 2, "over_the_lowest_form_eV": {"r²SCAN": 0.07}}, {"form": "D", "Ga": {"height_A": -0.83, "neighbours_A": {"Ti": [2.38, 2.72], "Mo": [2.46, 2.48, 2.53, 2.54, 2.66, 2.66], "N": [2.68, 2.69]}, "next_atom_beyond_those_A": 3.41, "Voronoi_volume_A3": 13.3, "from_the_nearest_Mo_site_A": 2.0, "Bader_charge_e": -0.45}, "over_the_lowest_form_eV": {"r²SCAN": 1.24}}, {"form": "E", "Ga": {"height_A": -1.77, "neighbours_A": {"Mo": [2.48, 2.48, 2.49, 2.66, 2.66, 2.72, 2.72, 2.86, 2.91], "Ti": [2.82]}, "next_atom_beyond_those_A": 3.41, "Voronoi_volume_A3": 14.4, "from_the_nearest_Mo_site_A": 1.73, "Bader_charge_e": -0.52}, "host_atoms_well_off_their_sites": 2, "over_the_lowest_form_eV": {"r²SCAN": 1.62}}], "lowest_form_over_the_lowest_state_of_Ga_here_eV": {"r²SCAN": 2.14, "PBEsol": 1.95, "RPBE": 1.92}, "main_hops": [{"hop": 1, "between_forms": ["E", "D"], "atoms_that_move_A": [["Ga", 1.89], ["Mo", 1.0], ["Mo", 0.96], ["Mo", 0.84], ["Mo", 0.82]], "Ga_at_the_top": {"height_A": -1.32, "neighbours_A": {"Mo": [2.37, 2.42, 2.44, 2.44, 2.5, 2.82], "Ti": [2.54]}, "next_atom_beyond_those_A": 3.2, "Voronoi_volume_A3": 14.3, "Bader_charge_e": -0.51}, "top_over_its_two_ends_eV": {"r²SCAN": [0.88, 1.26]}, "top_over_the_lowest_form_eV": {"r²SCAN": 2.5}}], "lowest_route_along_[010]": {"hops_in_a_repeat": 12, "repeat_A": {"[010]": 6.3, "[-100]": 6.3}, "highest_hop": 1, "migration_barrier_eV": {"r²SCAN": 2.5, "PBEsol": 2.64, "RPBE": 2.41}}, "lowest_route_along_[-100]": {"hops_in_a_repeat": 12, "repeat_A": {"[010]": 6.3, "[-100]": 6.3}, "highest_hop": 1, "migration_barrier_eV": {"r²SCAN": 2.5, "PBEsol": 2.64, "RPBE": 2.41}}}], "result": {"in the perfect crystal": {"carried_in_r²SCAN_by": "Ga in place of Mo, with one Mo vacancy", "activation_energy_eV": {"r²SCAN": 4.32, "PBEsol": 4.15, "RPBE": 3.88}}, "along [010]": {"carried_in_r²SCAN_by": "Ga in place of Mo, with one Mo vacancy", "activation_energy_eV": {"r²SCAN": 3.34, "PBEsol": 3.36, "RPBE": 3.04}}, "along [-100]": {"carried_in_r²SCAN_by": "Ga in place of Mo, with one Mo vacancy", "activation_energy_eV": {"r²SCAN": 3.34, "PBEsol": 3.36, "RPBE": 3.04}}, "segregation_energy_eV_negative_if_bound": {"r²SCAN": -1.64, "PBEsol": -1.58, "RPBE": -1.46}, "easiest_top_over_the_lowest_state_in_the_perfect_crystal_eV": {"r²SCAN": 1.7, "PBEsol": 1.77, "RPBE": 1.58}, "easiest_direction_less_the_perfect_crystal_eV": {"r²SCAN": -0.98, "PBEsol": -0.79, "RPBE": -0.84}, "agreement": "The methods agree on the sign. In r²SCAN, PBEsol and RPBE the activation energy is lower along the interface. They span 0.19 eV, or 19% of the largest.", "with_the_segregation_energy_counted": {"about": "That difference plus the segregation energy is the change in the activation energy of the flux of Ga, while it's dilute and in equilibrium with the perfect crystal. A strongly bound one soon fills its sites, and then gains less.", "easiest_direction_less_the_perfect_crystal_eV": {"r²SCAN": -2.62, "PBEsol": -2.37, "RPBE": -2.3}, "agreement": "The methods agree on the sign. In r²SCAN, PBEsol and RPBE that flux has a lower activation energy along the interface. They span 0.32 eV, or 12% of the largest."}, "log10_rates": {"about": "The common logarithm of (kT/h) exp(−E/kT), per second, with that activation energy as E. The prefactor is assumed, and entropies and correlation are left out, so it may be off by a few powers of ten.", "at_100_C": {"easiest direction": {"r²SCAN": -32.2, "PBEsol": -32.5, "RPBE": -28.2, "spread": 4.3}, "perfect crystal": {"r²SCAN": -45.5, "PBEsol": -43.2, "RPBE": -39.5, "spread": 6.0}}, "at_400_C": {"easiest direction": {"r²SCAN": -11.9, "PBEsol": -12.0, "RPBE": -9.6, "spread": 2.4}, "perfect crystal": {"r²SCAN": -19.2, "PBEsol": -17.9, "RPBE": -15.9, "spread": 3.3}}}}, "structures": {"of": "Ga in place of Mo, with one Mo vacancy, at the interface, relaxed in r²SCAN", "cell_A": [[6.3013, 6.3013, 0.0], [-6.3013, 6.3013, 0.0], [-0.3913, -0.3913, 23.6406]], "interface_at_z_A": 11.82, "symbols": "Ti N Ti N Ti N Ti N Ti N Ti N Ti N Ti N Ti N Mo Mo Mo Mo Mo Mo Mo Mo Ti N Ti N Ti N Ti N Ti N Ti N Ti N Ti N Ti N Ti N Ti N Ti N Ti N Ti N Ti N Ti N Ti N Ti N Ti N Ti N Ti N Ti N Ti N Ti N Ti N Ti N Ti N Mo Mo Mo Mo Mo Mo Mo Mo Mo Mo Mo Mo Mo Mo Mo Mo Mo Mo Mo Mo Mo Mo Mo Mo Mo Mo Mo Mo Mo Mo Mo Mo Mo Mo Mo Mo Mo Mo Mo Mo Mo Mo Mo Mo Mo Mo Mo Mo Mo Mo Mo Mo Mo Mo Mo Mo Mo Mo Mo Mo Mo Mo Mo Mo Ga", "lowest_form_A": [[6.43, -4.07, 19.22], [6.33, -6.25, 19.46], [2.11, 0.07, 19.35], [2.19, -2.01, 19.34], [4.27, -2.09, 19.35], [4.25, -4.17, 19.46], [10.57, 0.07, 19.35], [10.54, -2.02, 19.36], [6.41, 4.2, 19.25], [6.34, 2.15, 19.35], [8.4, 2.21, 19.25], [8.48, 0.04, 19.36], [8.42, -2.08, 19.26], [2.19, 2.15, 19.35], [4.27, 2.18, 19.27], [4.27, 0.07, 19.15], [6.38, 0.07, 19.27], [6.35, -2.0, 19.35], [5.86, 5.15, 21.56], [5.78, -4.72, 21.58], [9.35, 1.66, 21.56], [2.71, -1.48, 21.5], [2.71, 1.81, 21.5], [9.28, -1.22, 21.51], [6.01, -1.49, 21.5], [6.02, 1.83, 21.51], [6.36, 2.16, 12.85], [6.38, 0.03, 12.78], [8.47, 0.07, 12.92], [8.49, -2.0, 12.89], [4.27, 4.27, 12.92], [4.23, 2.18, 12.77], [4.32, 0.12, 12.95], [4.26, -2.05, 13.01], [6.41, -2.08, 12.96], [6.36, -4.14, 12.84], [8.42, -4.09, 12.96], [2.14, 0.07, 13.01], [2.09, -2.11, 12.95], [8.49, 2.13, 12.79], [4.3, -4.18, 12.97], [10.57, 0.08, 13.03], [6.31, -6.2, 12.97], [6.33, 4.29, 12.79], [6.37, 0.06, 14.99], [6.36, -2.03, 15.05], [8.48, -2.02, 15.06], [2.17, 2.17, 15.05], [4.26, 2.17, 14.99], [4.26, 0.07, 15.02], [4.26, -2.04, 15.02], [4.26, -4.14, 15.07], [6.36, -4.14, 15.08], [0.06, 0.06, 15.07], [2.16, 0.06, 15.02], [2.16, -2.04, 15.04], [8.46, 2.16, 15.03], [8.46, 0.07, 15.04], [10.54, 0.04, 15.09], [10.56, -2.04, 15.03], [6.36, 4.26, 15.03], [6.36, 2.16, 14.98], [6.34, -2.02, 17.17], [6.36, -4.14, 17.17], [2.18, 2.14, 17.17], [2.15, 0.06, 17.2], [4.25, 0.05, 17.18], [4.26, -2.05, 17.2], [4.26, -4.16, 17.24], [10.57, 0.07, 17.23], [6.34, -6.24, 17.23], [6.36, 4.26, 17.16], [2.18, -2.02, 17.18], [8.46, 2.16, 17.16], [8.49, 0.06, 17.2], [8.46, -2.04, 17.18], [10.56, -2.01, 17.2], [4.26, 2.17, 17.16], [6.35, 2.15, 17.14], [6.37, 0.06, 17.16], [1.26, 0.19, 23.04], [7.54, -2.96, 23.02], [4.39, -2.94, 23.04], [4.38, 0.19, 22.96], [4.39, 3.32, 23.0], [10.68, 0.18, 23.2], [7.52, 0.19, 23.0], [7.53, 3.33, 23.02], [3.21, 2.15, 1.0], [9.49, -1.01, 1.0], [6.35, -0.99, 1.0], [6.34, 2.15, 1.0], [6.36, 5.29, 1.02], [6.36, -4.14, 1.02], [9.49, 2.16, 1.02], [3.21, -0.99, 1.0], [4.77, 3.72, 2.55], [11.08, 0.58, 2.63], [7.92, 0.57, 2.55], [7.92, 3.73, 2.57], [1.63, 0.58, 2.56], [7.93, -2.57, 2.58], [4.77, -2.56, 2.56], [4.78, 0.58, 2.54], [9.49, 2.15, 4.18], [3.2, -1.0, 4.18], [6.35, 5.3, 4.18], [6.35, -4.15, 4.17], [6.34, -0.99, 4.17], [6.35, 2.15, 4.18], [3.2, 2.15, 4.17], [9.49, -1.0, 4.17], [4.76, -2.57, 5.73], [4.76, 0.57, 5.74], [1.62, 0.57, 5.73], [7.92, -2.58, 5.76], [7.93, 0.57, 5.72], [7.92, 3.73, 5.76], [4.77, 3.73, 5.72], [11.07, 0.57, 5.79], [6.36, -1.0, 7.33], [6.35, 2.15, 7.33], [3.2, 2.16, 7.33], [9.49, -1.01, 7.33], [9.49, 2.12, 7.34], [3.19, -1.0, 7.36], [6.32, 5.29, 7.34], [6.34, -4.16, 7.31], [7.93, 0.54, 8.84], [8.02, 3.82, 8.98], [4.74, 3.74, 8.84], [11.04, 0.54, 9.07], [4.89, -2.7, 8.78], [4.69, 0.49, 8.96], [1.5, 0.69, 8.79], [7.91, -2.58, 9.01], [9.19, 2.04, 10.59], [2.28, -0.09, 11.01], [6.24, 5.0, 10.59], [6.31, -4.18, 10.57], [6.39, -0.63, 10.62], [3.56, 2.19, 10.61], [4.11, -1.92, 11.01], [9.34, -1.16, 10.5], [6.36, 2.16, 10.15]], "top_of_the_easiest_route_A": [[6.43, -4.07, 19.22], [6.33, -6.25, 19.46], [2.11, 0.07, 19.35], [2.19, -2.01, 19.34], [4.27, -2.09, 19.35], [4.25, -4.17, 19.46], [10.57, 0.07, 19.35], [10.54, -2.02, 19.36], [6.41, 4.2, 19.25], [6.34, 2.15, 19.35], [8.4, 2.21, 19.25], [8.48, 0.04, 19.36], [8.42, -2.08, 19.26], [2.19, 2.15, 19.35], [4.27, 2.18, 19.27], [4.27, 0.07, 19.15], [6.38, 0.07, 19.27], [6.35, -2.0, 19.35], [5.86, 5.15, 21.56], [5.78, -4.72, 21.58], [9.35, 1.66, 21.56], [2.71, -1.48, 21.5], [2.71, 1.81, 21.5], [9.28, -1.22, 21.51], [6.01, -1.49, 21.5], [6.02, 1.83, 21.51], [6.33, 2.24, 12.8], [6.33, 0.13, 13.0], [8.41, 0.07, 12.96], [8.4, -2.03, 13.05], [4.21, 4.26, 12.93], [4.19, 2.22, 12.84], [4.28, 0.16, 12.98], [4.24, -2.01, 12.98], [6.31, -2.02, 13.0], [6.31, -4.14, 12.85], [8.37, -4.07, 12.97], [2.13, 0.09, 13.01], [2.12, -2.08, 12.96], [8.46, 2.18, 12.86], [4.27, -4.16, 12.92], [10.49, 0.04, 12.87], [6.27, -6.2, 12.94], [6.32, 4.31, 12.8], [6.34, 0.11, 15.04], [6.32, -2.02, 15.08], [8.43, -2.02, 15.09], [2.13, 2.18, 15.06], [4.23, 2.2, 15.03], [4.23, 0.08, 15.04], [4.23, -2.03, 15.02], [4.23, -4.13, 15.04], [6.33, -4.13, 15.07], [0.02, 0.07, 15.05], [2.12, 0.08, 15.03], [2.13, -2.02, 15.05], [8.44, 2.18, 15.03], [8.43, 0.08, 15.05], [10.52, 0.06, 15.06], [10.54, -2.02, 15.04], [6.34, 4.27, 15.03], [6.34, 2.19, 15.01], [6.32, -2.02, 17.2], [6.34, -4.14, 17.17], [2.16, 2.15, 17.19], [2.13, 0.07, 17.2], [4.23, 0.06, 17.2], [4.24, -2.04, 17.2], [4.24, -4.15, 17.23], [10.55, 0.07, 17.22], [6.32, -6.24, 17.22], [6.35, 4.27, 17.16], [2.16, -2.01, 17.18], [8.45, 2.17, 17.17], [8.48, 0.07, 17.2], [8.45, -2.03, 17.2], [10.55, -2.0, 17.2], [4.25, 2.18, 17.17], [6.34, 2.16, 17.19], [6.35, 0.07, 17.18], [1.28, 0.18, 23.04], [7.56, -2.97, 23.0], [4.41, -2.95, 23.04], [4.41, 0.18, 22.96], [4.41, 3.31, 22.99], [10.7, 0.17, 23.19], [7.54, 0.18, 23.0], [7.56, 3.32, 23.01], [3.26, 2.13, 0.98], [9.53, -1.03, 0.99], [6.39, -1.01, 0.99], [6.39, 2.12, 0.99], [6.4, 5.26, 1.01], [6.41, -4.16, 1.01], [9.53, 2.14, 1.01], [3.25, -1.01, 1.0], [4.84, 3.69, 2.54], [11.14, 0.54, 2.6], [7.98, 0.54, 2.54], [7.99, 3.69, 2.56], [1.69, 0.54, 2.55], [7.99, -2.61, 2.54], [4.83, -2.6, 2.56], [4.84, 0.54, 2.52], [9.57, 2.11, 4.18], [3.28, -1.04, 4.17], [6.43, 5.25, 4.16], [6.42, -4.2, 4.14], [6.43, -1.04, 4.16], [6.43, 2.1, 4.16], [3.28, 2.11, 4.14], [9.58, -1.04, 4.16], [4.86, -2.62, 5.72], [4.87, 0.5, 5.71], [1.72, 0.51, 5.69], [8.02, -2.63, 5.68], [8.02, 0.52, 5.72], [8.02, 3.67, 5.74], [4.88, 3.67, 5.71], [11.16, 0.52, 5.74], [6.47, -1.07, 7.32], [6.47, 2.07, 7.32], [3.36, 2.09, 7.25], [9.64, -1.05, 7.32], [9.58, 2.1, 7.36], [3.3, -1.07, 7.36], [6.44, 5.2, 7.32], [6.45, -4.22, 7.24], [7.99, 0.48, 8.9], [8.05, 3.71, 8.98], [4.94, 3.63, 8.89], [11.21, 0.54, 8.9], [5.04, -2.76, 8.81], [4.77, 0.48, 8.9], [1.59, 0.62, 8.74], [8.22, -2.77, 8.69], [8.98, 2.09, 10.69], [2.3, -0.08, 11.0], [6.35, 4.82, 10.64], [6.48, -4.3, 10.56], [6.28, 0.35, 10.88], [3.73, 2.19, 10.64], [9.95, -0.66, 10.58], [4.15, -1.79, 10.94], [7.51, -1.84, 10.78]]}, "notes_on_the_results": {"doubts": ["For Ga in place of Mo, with one Mo vacancy, at the interface: its highest hop along [010] moves 3 atoms at once, by 6.7 Å in all, in a cell only 8.9 Å wide, so its barrier may depend on that width.", "For Ga in place of Mo, with one Mo vacancy, at the interface: its highest hop along [-100] moves 3 atoms at once, by 6.7 Å in all, in a cell only 8.9 Å wide, so its barrier may depend on that width."]}, "run_times": ["search for forms and paths on the learned potential PET-MAD, 48 runs (127 to 147 atoms): 2 to 3,498 s each on 8 vCPUs (AMD EPYC, AMD EPYC 9755, Intel Xeon).", "search for forms and paths on the learned potential PET-MAD, 4 runs (145 to 147 atoms): 85 to 3,950 s each on 16 vCPUs (AMD EPYC, AMD EPYC 9755, Intel Xeon).", "force constants on the learned potential PET-MAD, from which DFT's optimiser starts, 31 runs (145 to 147 atoms): 50 to 302 s each on 8 vCPUs (AMD EPYC, AMD EPYC 9755, Intel Xeon).", "r²SCAN relaxations of forms, paths and saddles in the DFT code, 43 runs (145 to 147 atoms): 11 to 202 s each on one H100.", "r²SCAN single point, with a search for lower electronic states, in the DFT code, 17 runs (127 to 147 atoms): 35 to 60 s each on one H100.", "PBEsol stresses of the perfect crystal, for its lattice, in the DFT code (1 atoms): 5 s on 16 vCPUs (AMD EPYC).", "PBEsol single point, with a search for lower electronic states, in the DFT code, 10 runs (127 to 147 atoms): 25 to 39 s each on one H100.", "RPBE stresses of the perfect crystal, for its lattice, in the DFT code (1 atoms): 4 s on 16 vCPUs (AMD EPYC).", "RPBE single point, with a search for lower electronic states, in the DFT code, 10 runs (127 to 147 atoms): 19 to 38 s each on one H100.", "r²SCAN single point, with a search for lower electronic states, in the DFT code (146 atoms): 46 s on one H200.", "PBEsol single point, with a search for lower electronic states, in the DFT code (146 atoms): 37 s on one H200.", "RPBE single point, with a search for lower electronic states, in the DFT code (146 atoms): 33 s on one H200.", "r²SCAN relaxations of forms, paths and saddles in the DFT code, 5 runs (127 to 128 atoms): 426 to 1,164 s each on 8 vCPUs (AMD EPYC 9755).", "r²SCAN single point, with a search for lower electronic states, in the DFT code (128 atoms): 387 s on 16 vCPUs (AMD EPYC).", "PBEsol single point, with a search for lower electronic states, in the DFT code (128 atoms): 217 s on 16 vCPUs (AMD EPYC).", "RPBE single point, with a search for lower electronic states, in the DFT code (128 atoms): 160 s on 16 vCPUs (AMD EPYC)."]}